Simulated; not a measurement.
{"formula": "Ba5NiAu", "space_group": "C2/c", "property": "magnetic ground state among collinear orders", "method": {"name": "r²SCAN", "program": "dft", "known_error": "On metals with no moment on V to Ni or in an f shell in our tests, it told rightly whether a magnet has a net moment or is an antiferromagnet in 4 of 7, gave moments to 7 of 18 that have no magnetic order, and made weak magnets' moments several times too large. Its competing phases and elements may have used any of our builds. Put on one zero, their energies agreed within 0.13 meV per atom in nine of ten, but about one magnetic run in fifty ended in another state."}, "notes": ["The moments are spins alone, and a site's is that within a sphere whose radius is about 0.4 of its atom's shortest bond.", "A label such as Ba2 counts that element's sites, in the structure's order.", "The values with spin–orbit coupling rest on a further run, with no atom moved and the spins started along c. All the others leave it out."], "caution": "Some of these results are doubtful; see the notes after them.", "values": {"magnetic_order": "ferromagnetic", "kind_of_order_is_decided_in_this_method": false, "net_moment_μB_per_formula_unit": 0.65, "magnetisation_T": 0.022, "site_moments_μB": {"Ba2": 0.03}, "spin_polarisation_at_fermi_level_percent": -2, "with_spin_orbit": {"net_spin_moment_μB_per_formula_unit": 0.57}, "without_it_on_the_same_k_points": {"net_spin_moment_μB_per_formula_unit": 0.59}, "list_of_orders": [{"order": "parallel spins", "energy_meV_per_magnetic_atom": 0}, {"order": "no moments", "energy_meV_per_magnetic_atom": 17.0}]}, "structure": {"cell": {"a": 12.004, "b": 10.176, "c": 11.783, "beta": 109.15}, "sites": [["Ba", "4e", 0, 0.7344, 0.25], ["Ba", "8f", 0.1076, 0.3143, 0.1473], ["Ba", "8f", 0.1888, 0.0324, 0.5104], ["Ni", "4c", 0.25, 0.25, 0], ["Au", "4e", 0, 0.0547, 0.25]], "relaxed_in": "r²SCAN", "starting_structure": "a calculated one from the Alexandria database"}, "ground_state": {"method": "r²SCAN", "program": "dft", "energy_above_hull_meV_per_atom": 105}, "notes_on_the_results": {"notes": ["By their coarse meshes of k-points, the list's energies can be several meV off.", "The polarisation is averaged over about 0.1 eV, and is negative since it favours the minority spin.", "The magnetic order is undecided, since a rougher run with opposed spins, which are slight within the atomic spheres, ended near or below parallel spins and wasn't followed up. The values are for the lowest of the other states. DFT often gives a metal weak moments that the real one lacks, so this one's may not be real.", "No state is clearly lower than this one, of those found from seven collinear starts. The list's distances and energies, per Ni or Au atom, are from rougher runs with fewer k-points, on the structure relaxed from parallel spins. With the two compared states relaxed and with the full k-points, the best other state lies 15.5 meV per Ni or Au atom higher. Most of the moment lies outside the spheres of the atoms that count as magnetic, so these energies aren't couplings between those atoms' spins. One rougher run, whose opposed spins are slight within the atomic spheres, ended 2.1 meV per Ni or Au atom above parallel spins, and isn't counted among the other states. So parallel spins may lead by less or not at all."]}}